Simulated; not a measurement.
{"formula": "NaSrMnBr5", "space_group": "C2/c", "property": "relaxed structure and formation energy", "method": {"name": "r²SCAN+U+rVV10 (U = 1.7 eV on Mn)", "program": "dft", "known_error": "On oxides and halides with a U in our tests, it missed measured formation enthalpies by 0.03 eV per atom and volumes by 2% on average. Its competing phases and elements may have used any of our builds. Put on one zero, their energies agreed within 0.13 meV per atom in nine of ten, but about one magnetic run in fifty ended in another state."}, "notes": ["A learned potential took the relaxation's first steps, and DFT finished it. No distortion of lower symmetry was looked for, except any that an order of spins or orbitals brings, so the crystal may be unstable against one.", "The hull is built from a list of measured and predicted phases of these elements, in the same method. Most of those were relaxed by a learned potential and then loosely by DFT, which in a few left the potential's cell as it was.", "The energies of the metals with a U, and of O₂, F₂ and Cl₂, each have a shift that is fitted to measured formation enthalpies.", "A label such as Br1 counts that element's sites, in the structure's order.", "The formation energy is relative to bcc Na, fcc Sr (ferromagnetic in r²SCAN+rVV10, unlike the real metal; the moments lower that metal by about 8 meV per Sr atom), Mn's fitted energy and solid Br₂.", "Our list of phases has no other structure of this formula, so none was compared.", "Its gap is called direct or indirect in the zone of the magnetic cell, which is twice as large as the crystal's primitive cell and folds its bands.", "In our tests on five chlorides and bromides, the gap in r²SCAN with a U was up to 1.5 eV too narrow.", "r²SCAN+U+rVV10 can choose the wrong magnetic order, or give one to a crystal that really has none."], "caution": "Some of these results are doubtful; see the notes after them.", "values": {"formation_energy_eV_per_atom": -1.731, "energy_above_hull_meV_per_atom": 101, "band_gap_eV": 4.25, "gap_is_direct": true, "least_direct_gap_eV": 4.25, "density_g_per_cm3": 3.41, "volume_Å3_per_atom": 34.35, "magnetic_order": "antiferromagnetic", "kind_of_order_is_decided_in_this_method": false, "net_moment_μB_per_formula_unit": 0.0, "dimensions_of_bonding": 3, "is_polar": false, "nearest_neighbours_Å": {"Mn–Br": 2.51, "Na–Br": 2.9, "Sr–Br": 2.97}, "neighbours": {"Na": "5 Br (1 at 2.90, 2 at 3.08 and 2 at 3.09 Å)", "Sr": "6 Br (2 at 2.97, 2 at 3.03 and 2 at 3.08 Å) [SrBr₆ octahedron, angles 80 to 100°]", "Mn": "4 Br (2 at 2.51 and 2 at 2.52 Å) [MnBr₄ tetrahedron, angles 103 to 114°]", "Br1": "1 Na at 2.90 Å and 2 Sr at 2.97 Å", "Br2": "1 Mn at 2.51 Å, 1 Sr at 3.03 Å and 1 Na at 3.08 Å", "Br3": "1 Mn at 2.52 Å, 1 Sr at 3.08 Å and 1 Na at 3.09 Å"}, "shortest_distances_of_other_pairs_Å": {"Na–Mn": 3.93}, "lowest_mixture_of_other_formulas": [{"formula": "Sr2MnBr6", "space_group": "P2_1/c", "share_of_atoms": 0.562, "formation_energy_eV_per_atom": -2.037, "structure_is_from": "Alexandria"}, {"formula": "NaBr", "space_group": "Fm-3m", "share_of_atoms": 0.25, "formation_energy_eV_per_atom": -1.8, "structure_is_from": "the Materials Project"}, {"formula": "MnBr2", "space_group": "P-3m1", "share_of_atoms": 0.188, "formation_energy_eV_per_atom": -1.259, "structure_is_from": "the Materials Project"}], "energy_above_that_mixture_meV_per_atom": 101}, "structure": {"cell": {"a": 9.459, "b": 12.219, "c": 10.404, "beta": 113.92}, "sites": [["Na", "4e", 0, 0.3547, 0.25], ["Sr", "4a", 0, 0, 0], ["Mn", "4e", 0, 0.6767, 0.25], ["Br", "4e", 0, 0.1169, 0.25], ["Br", "8f", 0.1559, 0.2037, 0.6609], ["Br", "8f", 0.1607, 0.4512, 0.9443]], "relaxed_in": "r²SCAN+U+rVV10 (U = 1.7 eV on Mn)", "before_relaxation": {"source": "a calculated one from the Alexandria database", "space_group": "C2/c", "cell": {"a": 9.754, "b": 12.252, "c": 10.838, "beta": 114.46}, "sites": [["Na", "4e", 0, 0.3486, 0.25], ["Sr", "4a", 0, 0, 0], ["Mn", "4e", 0, 0.6724, 0.25], ["Br", "4e", 0, 0.1111, 0.25], ["Br", "8f", 0.1424, 0.2101, 0.6551], ["Br", "8f", 0.1607, 0.4577, 0.9321]]}}, "notes_on_the_results": {"notes": ["The lowest orders that were compared lie within 1 meV per magnetic atom of each other, so in this method the crystal would order only below about 10 K, if at all, unless other pairs of spins couple more strongly.", "Through its 5 Br, Na shares edges with 2 Sr and 1 Mn, and corners with 2 Sr and 2 Mn. Through its 6 Br, Sr shares edges with 2 Na, and corners with 2 Na, 2 Sr (Sr–Br–Sr 122°) and 4 Mn. Through its 4 Br, Mn shares an edge with 1 Na, and corners with 2 Na and 4 Sr.", "The magnetic order is undecided, since the lowest states are too close to rank with confidence.", "The gap depends on the order: in r²SCAN+U+rVV10 and on the same k-points, another state, with a net moment of 5.0 μB per formula unit, has a gap that is 0.18 eV narrower.", "Occupations of the d shells' natural orbitals, out of 1 for each spin, with U = 1.7 eV on Mn: Mn, majority 1.00 × 4, 0.99 and minority 0.08, 0.07 × 2, 0.04, 0.03."]}, "run_times": {"relaxation_and_ground_state": ["The learned potential PET-OMat, first guess at the structure, which DFT may not use (16 atoms): 8 s on 4 vCPUs (AMD EPYC).", "r²SCAN+U+rVV10 single point, 11 runs (spin-polarised): from 8 s (16 atoms, 18 k-points) to 40 s (32 atoms, 48 k-points) on 16 vCPUs (Intel Xeon), summing to 3.2 min.", "r²SCAN+U+rVV10 single point, 5 runs (16 atoms, spin-polarised, light settings): from 21 s to 26 s (both of those: 12 k-points) on 4 vCPUs (Intel Xeon), summing to 2.0 min.", "r²SCAN+U+rVV10 relaxation (16 atoms, 18 k-points, spin-polarised, 7 steps): 26 s on 16 vCPUs (Intel Xeon).", "r²SCAN+U+rVV10 single point with band energies, 2 runs (32 atoms, 48 k-points, spin-polarised): 91 s (bands at 11 k-points) and 97 s (bands at 38 k-points) on 16 vCPUs (Intel Xeon).", "Together these used 2.0 vCPU-hours."]}}